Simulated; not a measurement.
{"series": "Knocking Ga off bare GaN(10-10), from atom 84", "what_changes": "the kick's angle from the normal, at one azimuth", "about": "These values are gathered from the members' own records, and the series may have further members that aren't given here. A pair of members is compared in the methods that have both. The methods disagree on it if two put it in opposite orders, each by more than any stated margin, and it's otherwise too close to tell if one is within that margin. Signs are counted likewise. A percentage is null where the mean size is within the margin. Agreement between methods doesn't show that they're right.", "quantities": [{"quantity": "the least kick that takes it off, in eV", "methods_and_checks": ["Molecular dynamics in r²SCAN in VASP, on few k-points, with each threshold found to within 3%. Where surfaces are compared, each has one site, chosen for its few bonds to the host, and beside a foreign atom if any is. It needn't be the easiest site. A group's atoms all get the same velocity, and the threshold for a recoil of just one of them could be quite different. A sample was searched again in other functionals. Three thresholds in r²SCAN were checked against electron-beam damage. A threshold's largest part is the energy to free an atom, which was checked by 24 elements' cohesive energies, without zero-point or spin–orbit terms. In r²SCAN those are a mean of 0.36 eV (6%) off, and the differences between elements 0.51 eV (25%), of which 94% have the right sign. The three thresholds meet the marks that were set beforehand, and those differences miss theirs, of 20%. Neither check has a surface of this sort, so it's unchecked."], "members": [{"member": "0°", "r²SCAN": 10.2}, {"member": "25°", "r²SCAN": 10.4}, {"member": "50°", "note": "It probably has to squeeze past another atom. After a weaker kick it comes back while moving fast sideways, and might then bounce off.", "r²SCAN": 14.2}]}, {"quantity": "the frozen removal energy, in eV", "methods_and_checks": ["In VASP, on few k-points. The energy to take the kicked atoms far away with every atom frozen, theirs and the slab's, as single points on the r²SCAN structure. The slab and the free atoms are each neutral, and each the lowest that a few starting spins led to. The other methods start from r²SCAN's electronic states, and only rVV10 has long-range dispersion. Nothing relaxes, so it's more than a desorption energy. It can't be measured."], "members": [{"member": "0°", "r²SCAN": 8.93, "r²SCAN+rVV10": 9.19, "PBEsol": 9.34, "RPBE": 7.7, "HSE06": 9.19}, {"member": "25°", "r²SCAN": 8.93, "r²SCAN+rVV10": 9.19, "PBEsol": 9.34, "RPBE": 7.7, "HSE06": 9.19}, {"member": "50°", "r²SCAN": 8.93, "r²SCAN+rVV10": 9.19, "PBEsol": 9.34, "RPBE": 7.7, "HSE06": 9.19}], "agreement": {"margin": 0.1, "all methods": {"on_each_member's_sign": {"agree": 3, "disagree": 0}, "on_each_pair's_order": {"agree": 0, "disagree": 0, "too_close_to_tell": 3}}, "r²SCAN+rVV10 against r²SCAN": {"on_each_member's_sign": {"agree": 3, "disagree": 0}, "on_each_pair's_order": {"agree": 0, "disagree": 0, "too_close_to_tell": 3}, "mean_difference": 0.26, "mean_absolute_difference_as_percent_of_the_mean_size": 2.9, "mean_absolute_difference_in_changes_between_members_as_percent_of_their_mean_size": null}, "PBEsol against r²SCAN": {"on_each_member's_sign": {"agree": 3, "disagree": 0}, "on_each_pair's_order": {"agree": 0, "disagree": 0, "too_close_to_tell": 3}, "mean_difference": 0.41, "mean_absolute_difference_as_percent_of_the_mean_size": 4.6, "mean_absolute_difference_in_changes_between_members_as_percent_of_their_mean_size": null}, "RPBE against r²SCAN": {"on_each_member's_sign": {"agree": 3, "disagree": 0}, "on_each_pair's_order": {"agree": 0, "disagree": 0, "too_close_to_tell": 3}, "mean_difference": -1.23, "mean_absolute_difference_as_percent_of_the_mean_size": 13.8, "mean_absolute_difference_in_changes_between_members_as_percent_of_their_mean_size": null}, "HSE06 against r²SCAN": {"on_each_member's_sign": {"agree": 3, "disagree": 0}, "on_each_pair's_order": {"agree": 0, "disagree": 0, "too_close_to_tell": 3}, "mean_difference": 0.26, "mean_absolute_difference_as_percent_of_the_mean_size": 2.9, "mean_absolute_difference_in_changes_between_members_as_percent_of_their_mean_size": null}}}]}